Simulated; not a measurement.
{"formula": "K2TaF8", "space_group": "P-1", "property": "refractive index and optical absorption", "method": {"name": "r²SCAN by independent particles, moved to HSE06's gap, without excitons, local fields, phonons or spin–orbit coupling", "program": "dft", "known_error": "We have no test on magnets, and in our tests on 54 other crystals with direct gaps over 1.2 eV, it missed the refractive index measured below the gap by 3% on average."}, "notes": ["In a magnet one shift for all transitions is crude, and those within an ion's own shell, which colour many such crystals, are missing.", "The onsets share the error of HSE06's gap. We have no test on such magnets, and in our tests on 44 magnetic insulators of 3d metals HSE06 missed the measured gap by 0.7 eV on average.", "Coordinates of k are in the reciprocal axes of the conventional cell.", "The remaining notes are on the crystal's structure and ground state.", "Where the moments lie on non-metals, the gap in r²SCAN can be far narrower than a hybrid functional's.", "r²SCAN can choose the wrong magnetic order, or give one to a crystal that really has none."], "caution": "The crystal's structure or ground state is in some doubt; see the notes after the results.", "values": {"refractive_index_at_long_wavelengths": 1.41, "electronic_permittivity": 1.98, "refractive_index_at_589_nm": 1.42, "refractive_index_at_589_nm_by_polarisation": {"at 18° from b": 1.37, "at 54° from a": 1.38, "at 37° from c": 1.5}, "birefringence_at_long_wavelengths": 0.106, "birefringence_at_589_nm": 0.125, "abbe_number": 42, "onset_of_direct_absorption_at_1_per_μm_eV": 4.4, "onset_above_band_gap_eV": 0.02, "onset_of_direct_absorption_at_10_per_μm_eV": 5.36, "direct_absorption_at_589_nm_per_μm": 0, "efficiency_of_an_ideal_solar_cell_0.5_μm_thick_by_direct_absorption_percent": 0.0}, "structure": {"cell": {"a": 4.694, "b": 5.44, "c": 8.542, "alpha": 85.89, "beta": 75.65, "gamma": 85.3}, "sites": [["K", "2i", 0.5625, 0.5439, 0.7186], ["Ta", "1a", 0, 0, 0], ["F", "2i", 0.135, 0.154, 0.1586], ["F", "2i", 0.1201, 0.4439, 0.5777], ["F", "2i", 0.2336, 0.7022, 0.0272], ["F", "2i", 0.319, 0.1145, 0.8334]], "relaxed_in": "r²SCAN", "starting_structure": "a calculated one from the Alexandria database"}, "ground_state": {"method": "r²SCAN", "program": "dft", "energy_above_hull_meV_per_atom": 82, "magnetic_order": "ferromagnetic", "kind_of_order_is_decided_in_this_method": false}, "notes_on_the_results": {"notes": ["Every transition is moved up by 1.96 eV, which makes the least direct gap 4.39 eV, as in HSE06. That is also its band gap, to within 0.02 eV.", "The transition across r²SCAN's least direct gap, at the zone-boundary point k = (0.5, 0, 0.5), is forbidden or nearly so: its Kane energy 2|p|²/m is under 0.01 eV. The first transition at that point whose mean Kane energy is 1 eV or more lies 1.07 eV higher.", "Some polarisation reaches 1 per μm at 4.39 eV, and each has done so by 7.70 eV. But they don't all reach it at once until 9.20 eV.", "Up to 11 eV, the mean ε₂, smoothed by 0.1 eV, has peaks of 3.5 at 5.5 eV, 4.6 at 9.9 eV and 1.2 at 10.5 eV.", "The remaining notes are on the crystal's structure and ground state.", "The crystal's relaxation moved far from the starting structure.", "Started from a learned potential's guess instead, DFT relaxes the crystal into another form, with space group P-1 and 15.34 Å³ per atom, which is 11 meV per atom lower, and which the energy above the hull doesn't count.", "The magnetic order is undecided, since the lowest states are too close to rank with confidence."]}, "run_times": {"this_property": ["HSE06 single point with band energies (11 atoms, 36 k-points, bands at 6 k-points, spin-polarised): 18 s on 16 vCPUs (AMD EPYC).", "r²SCAN single point with independent-particle optics (11 atoms, 192 k-points, 91 bands, k·p interpolation between the k-points, spin-polarised): 24 s on 16 vCPUs (AMD EPYC).", "r²SCAN single point with independent-particle optics (11 atoms, 192 k-points, 1 k-point for the optics, 23 empty bands, spin-polarised): 39 s on 16 vCPUs (Intel Xeon).", "Together these used 22 vCPU-minutes."]}}